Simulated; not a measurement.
{"formula": "PbHg2ZnF8", "space_group": "P2/m", "property": "effective masses", "method": {"name": "r²SCAN without spin–orbit coupling or phonons, as the bare bands' conductivity masses, averaged over each edge's carriers at 300 K", "program": "The DFT code and BoltzTraP2 26.3.1", "known_error": "We have no test on bands as narrow as its holes', whose masses depend strongly on the functional, and whose real carriers often hop as small polarons, while in our tests the electrons' masses of 12 semiconductors were 8% off HSE06's."}, "notes": ["A carrier's mass is the harmonic mean over directions.", "The distance to the next band is the least at one k-point, among the states within 0.1 eV of the edge.", "Spin–orbit coupling on its heavy atoms can change the masses markedly.", "Values are capped at 50 mₑ. A heavier mass is only rough, and the interpolation's noise can make it far too light.", "Coordinates of k are in the reciprocal axes of the conventional cell.", "The remaining notes are on the crystal's structure and ground state.", "Without spin–orbit coupling, the gap in r²SCAN of a halide of Tl or Pb is typically about 10% too narrow."], "structure": {"cell": {"a": 4.301, "b": 7.451, "c": 5.393, "beta": 92.08}, "sites": [["Pb", "1a", 0, 0, 0], ["Hg", "2l", 0.5, 0.2654, 0.5], ["Zn", "1b", 0, 0.5, 0], ["F", "2m", 0.4835, 0, 0.2568], ["F", "2n", 0.387, 0.5, 0.2272], ["F", "4o", 0.0909, 0.2844, 0.7645]], "relaxed_in": "r²SCAN", "starting_structure": "a calculated one from the Alexandria database"}, "values": {"electron_mass_mₑ": 1.6, "electron_masses_by_direction_mₑ": {"at 5° from a": 0.98, "along b": 2.0, "at 5° from the normal to the ab plane": 2.7}, "electron_density_of_states_mass_mₑ": 1.8, "effective_density_of_conduction_states_at_300_K_per_cm3": 6.1e+19, "conduction_bottom_at": "Γ", "distance_to_the_next_conduction_band_eV": 1.21, "hole_mass_mₑ": 4.2, "hole_masses_by_direction_mₑ": {"along a": 1.5, "along c": 32, "along b": "over 50"}, "hole_density_of_states_mass_mₑ": 7.5, "effective_density_of_valence_states_at_300_K_per_cm3": 5.2e+20, "valence_top_at": "zone-boundary point k = (0.5, 0, −0.5)", "distance_to_the_next_valence_band_eV": 0.44}, "ground_state": {"method": "r²SCAN", "program": "dft", "energy_above_hull_meV_per_atom": 53, "magnetic_order": "none"}, "notes_on_the_results": {"notes": ["Holes, whose edge lies at the zone-boundary point k = (0.5, 0, −0.5): 1.51 mₑ along a, 32.4 along c and 51 along b, with a harmonic mean of 4.22. Their density-of-states mass, with all bands and valleys, is 7.51 mₑ. At the edge's own wavevector, the next band lies 0.87 eV lower. Among the states within 0.1 eV of the edge, that vertical distance falls to about 0.44 eV."]}, "run_times": {"this_property": ["r²SCAN single point with band energies, 5 runs (12 atoms, 60 k-points): from 7 s (bands at 100 k-points) to 15 s (bands at 320 k-points) on 16 vCPUs (Intel Xeon), summing to 65 s.", "BoltzTraP2, band interpolation and Boltzmann transport (12 atoms, 2 bands, 609 irreducible k-points): 5 s on 4 vCPUs (Intel Xeon).", "Together these used 18 vCPU-minutes."]}}